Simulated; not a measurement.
{"formula": "AlAs", "space_group": "F-43m", "property": "a dopant's or impurity's charge states, levels and formation energy", "of": {"defect": "Pb on Al's site"}, "series": ["Guests on Al's site in AlAs (F-43m)", "Pb on Al's site in different crystals"], "results": {"r²SCAN": {"method": {"name": "r²SCAN supercell at one k-point, searched from several starting structures in PBEsol, corrected for its size, and set against HSE06's band edges, with the energies of the states that are stable or nearly so from a larger supercell of 128 atoms", "program": "VASP 6.6.1 for the supercells and the alignment of the band edges, and our DFT code for the host's permittivities, gap in HSE06 and competing phases, with our own scripts for the search, the relaxations and the size correction", "known_error": "As it's run here, 16 levels of single donors were 0.12 eV from measured ones on average, or 39% of their mean depth. It gave no value for 4 more, which may be the harder ones. The tests of the method as it's run here weren't blind: the calculation, and our rules for which values count, were refined after results on those cases had been seen, though nothing was fitted to them. With earlier builds and no larger supercell, a blind test missed our pass mark on 20 donors, whose depths were 0.15 eV from measured ones on average (75% of the mean depth). Formation energies were checked only for 8 interstitial 3d metals in Si, and were 0.43 eV (16%) from measured ones on average, and mostly too low.", "formation_energies": "They are VASP's, all raised by 0.03 eV, which is our DFT code's difference from it on single points at a charge of +1, each with its own elements. That is because VASP's PAW files here are lighter."}, "values": {"host_band_gap_in_HSE06_eV": 2.09, "stable_charges": [1, 0], "further_charges_may_be_stable": true, "transition_levels": [{"charges": "+1/0", "above_valence_band_eV": null, "below_conduction_band_eV": null}], "formation_energy_with_fermi_level_at_valence_band_top_eV": {"+1": -0.2, "0": null, "-1": 3.34}, "formation_energy_with_fermi_level_in_mid_gap_eV": 0.85, "growth_for_these_energies": {"favours_the_defect": "most", "chemical_potentials_from_elements_at_0_K_eV": {"Pb": -0.18, "Al": -1.24}, "in_equilibrium_with": ["solid PbAs₇ (structure by analogy)", "solid Pb₃As₂ from Alexandria"]}, "unpaired_electrons": {"+1": 0, "0": 1}}, "bader_charges": {"method": "Bader's partition of r²SCAN's density in our DFT code, on VASP's structures and spins, in units of e. They are usually much smaller than formal charges.", "by_the_cell's_charge": {"+1": {"guest": 0.61, "atom_that_it_replaces": 2.11, "nearest_neighbours": [{"element": "As", "count": 4, "mean_charge": -1.61, "in_the_perfect_crystal": -2.11}]}}}, "second_code": {"method": "Our DFT code repeated the stable states in r²SCAN as single points on VASP's structures and spins, with its own PAW files and its own energies of the elements. It then searched each for a lower electronic state, with the spin free and the atoms held. The structures, the band edges, any change in a larger supercell and any hydrogen-like estimate are taken from the first calculation, so those aren't checked. For a localised carrier only the closed shell at its structure was repeated, since its energy is taken from that.", "formation_energy_from_the_elements_in_mid_gap": {"VASP_eV": 1.89, "dft_eV": 1.91}, "search_by_charge": {"+1": "It found no state more than 0.05 eV lower."}}}, "HSE06": {"method": {"name": "HSE06 supercell at one k-point, with the atoms relaxed from where r²SCAN left them after a search in PBEsol, and corrected for its size, with r²SCAN's changes of energy in a larger supercell of 128 atoms", "program": "Our DFT code, after the semilocal runs in VASP 6.6.1, with our own scripts for the search, the relaxations and the size correction", "known_error": "As it's run here, 19 levels of single donors were 0.10 eV from measured ones on average, or 32% of their mean depth. It gave no value for 1 more, which may be the harder ones. The tests of the method as it's run here weren't blind: the calculation, and our rules for which values count, were refined after results on those cases had been seen, though nothing was fitted to them. With an earlier build of VASP, no larger supercell and the atoms held, a blind test missed our pass mark on 20 donors, whose depths were 0.13 eV from measured ones on average (59% of the mean depth)."}, "values": {"host_band_gap_eV": 2.09, "stable_charges": [1, 0, -1], "further_charges_may_be_stable": true, "transition_levels": [{"charges": "+1/0", "above_valence_band_eV": 1.6, "below_conduction_band_eV": 0.49}, {"charges": "0/-1", "above_valence_band_eV": 1.95, "below_conduction_band_eV": 0.14}]}}, "DD-RSH-CAM": {"method": {"name": "DD-RSH-CAM supercell at one k-point, with the atoms relaxed from where r²SCAN left them after a search in PBEsol, and corrected for its size, with r²SCAN's changes of energy in a larger supercell of 128 atoms", "program": "Our DFT code, after the semilocal runs in VASP 6.6.1, with our own scripts for the search, the relaxations and the size correction", "known_error": "As it's run here, 20 levels of single donors were 0.15 eV from measured ones on average, or 50% of their mean depth, and mostly too deep. The tests of the method as it's run here weren't blind: the calculation, and our rules for which values count, were refined after results on those cases had been seen, though nothing was fitted to them. With an earlier build of VASP, no larger supercell and the atoms held, a blind test missed our pass mark on 17 donors, whose depths were 0.19 eV from measured ones on average (79% of the mean depth)."}, "values": {"host_band_gap_eV": 2.23, "stable_charges": [1, 0, -1], "further_charges_may_be_stable": true, "transition_levels": [{"charges": "+1/0", "above_valence_band_eV": 1.72, "below_conduction_band_eV": 0.51}, {"charges": "0/-1", "above_valence_band_eV": 2.03, "below_conduction_band_eV": 0.2}], "capture_of_a_carrier": {"charge_before": 0, "captures": "hole", "zero_phonon_line_eV": 1.72, "relaxation_energy_eV": 0.21, "mean_phonon_energy_meV": 35, "huang_rhys_factor": 5.9, "classical_barrier_to_nonradiative_capture_eV": 2.78, "emission_peak_if_radiative_eV": 1.52, "emission_width_at_300_K_eV": 0.26}}}}, "formation_energy_from_the_elements_in_mid_gap": {"about": "The guest comes from its element at 0 K, and any atom that it replaces returns to its own, so no compound limits their chemical potentials. The Fermi level is in the middle of HSE06's gap, and each method has its own lowest charge there. The elements have r²SCAN's structures and magnetic orders in each method, but for weak moments and moves worth under 0.05 eV, and any change that r²SCAN found in a larger supercell is added in each. Unless it's noted otherwise, the r²SCAN and rev-vdW-DF2 values are VASP's, shifted by our DFT code's difference from it on single points in r²SCAN. The HSE06 value comes from the same code and supercells as its levels, with no dispersion forces. The rev-vdW-DF2 value comes from single points in VASP on r²SCAN's structures and spins, at each charge within 0.5 eV of the lowest in r²SCAN. HSE06's and rev-vdW-DF2's formation energies haven't been checked against measurements.", "r²SCAN": {"program": "VASP, shifted towards our DFT code", "charge": 1, "energy_eV": 1.91}, "HSE06": {"program": "our DFT code", "charge": 1, "energy_eV": 1.97, "by_charge_with_fermi_level_at_valence_band_top_eV": {"+1": 0.93, "0": 2.52, "−1": 4.47}}, "rev-vdW-DF2": {"program": "VASP, shifted towards our DFT code", "charge": 1, "energy_eV": 2.01}, "agreement": {"on_the_sign": "they agree", "spread_eV": 0.1, "spread_as_percent_of_the_mean_size": 5}}, "explaining_quantities": {"about": "These are for the first supercell, and the charges that came out stable, except those whose energy is only an estimate. Each functional relaxes from the last one's structure, and stops once it's predicted to gain under 8 meV more (16 in r²SCAN, after its first step), so distances may be a few hundredths of an Å off its own minimum, or still the last one's. One k-point can split bonds that should be equal, by as much as 6% for a soft centre in a narrow gap, and so a splitting of that size doesn't show a real distortion. A guest's move off its site may be false too. Orbitals are Kohn–Sham ones at the supercell's one k-point, which misses the band edges, and count from that functional's own valence-band top with no correction for the cell's charge, so they aren't transition levels. The nearest atoms needn't all be bonded.", "host_band_edges_on_r²SCAN's_structure_with_the_mean_potentials_aligned": {"r²SCAN": {"valence_band_top_eV": 0.0, "conduction_band_bottom_eV": 1.81}, "HSE06": {"valence_band_top_eV": -0.24, "conduction_band_bottom_eV": 1.85}}, "host_static_permittivity_in_r²SCAN_principal_values": [10.2, 10.2, 10.2], "r²SCAN": {"moments_and_shares": "within VASP's atomic spheres", "nearest_atoms_of_the_replaced_atom_Å": {"As": [2.46, 2.46, 2.46, 2.46]}, "by_charge": {"+1": {"no_atom_moved_in_this_functional": true, "nearest_atoms_Å": {"As": [2.67, 2.67, 2.68, 2.68]}, "guest_off_its_site_Å": 0.11, "largest_move_of_a_host_atom_Å": 0.29, "the_cell's_moment_μB": 0, "highest_filled_orbital": {"eV": -0.12, "percent_on_the_guest": 1}, "lowest_empty_orbital": {"eV": 1.59, "percent_on_the_guest": 28}}, "0": {"is_settled": false, "nearest_atoms_Å": {"As": [2.72, 2.73, 2.73, 2.73]}, "guest_off_its_site_Å": 0.01, "largest_move_of_a_host_atom_Å": 0.28, "percent_of_the_trapped_carrier_on_the_guest": 26}}}, "HSE06": {"moments_and_shares": "Hirshfeld's and Voronoi's, in our DFT code", "nearest_atoms_of_the_replaced_atom_Å": {"As": [2.46, 2.46, 2.46, 2.46]}, "by_charge": {"+1": {"nearest_atoms_Å": {"As": [2.64, 2.64, 2.65, 2.65]}, "guest_off_its_site_Å": 0.09, "largest_move_of_a_host_atom_Å": 0.25, "the_cell's_moment_μB": 0, "highest_filled_orbital": {"eV": -0.17, "percent_on_the_guest": 1}, "lowest_empty_orbital": {"eV": 2.09, "percent_on_the_guest": 15}}, "0": {"no_atom_moved_in_this_functional": true, "nearest_atoms_Å": {"As": [2.72, 2.73, 2.73, 2.73]}, "guest_off_its_site_Å": 0.01, "largest_move_of_a_host_atom_Å": 0.28, "the_cell's_moment_μB": 1, "moment_on_the_guest_μB": 0.12, "highest_filled_orbital": {"eV": 1.54, "percent_on_the_guest": 15}, "lowest_empty_orbital": {"eV": 2.19, "percent_on_the_guest": 14}}, "-1": {"nearest_atoms_Å": {"As": [2.74, 2.74, 2.74, 2.96]}, "guest_off_its_site_Å": 0.85, "largest_move_of_a_host_atom_Å": 0.47, "the_cell's_moment_μB": 0, "highest_filled_orbital": {"eV": 1.28, "percent_on_the_guest": 15}, "lowest_empty_orbital": {"eV": 2.68, "percent_on_the_guest": 3}}}}, "DD-RSH-CAM": {"moments_and_shares": "Hirshfeld's and Voronoi's, in our DFT code", "nearest_atoms_of_the_replaced_atom_Å": {"As": [2.46, 2.46, 2.46, 2.46]}, "by_charge": {"+1": {"nearest_atoms_Å": {"As": [2.65, 2.65, 2.65, 2.66]}, "guest_off_its_site_Å": 0.09, "largest_move_of_a_host_atom_Å": 0.26, "the_cell's_moment_μB": 0, "highest_filled_orbital": {"eV": -0.18, "percent_on_the_guest": 1}, "lowest_empty_orbital": {"eV": 2.31, "percent_on_the_guest": 15}}, "0": {"nearest_atoms_Å": {"As": [2.7, 2.71, 2.72, 2.72]}, "guest_off_its_site_Å": 0.02, "largest_move_of_a_host_atom_Å": 0.27, "the_cell's_moment_μB": 1, "moment_on_the_guest_μB": 0.13, "highest_filled_orbital": {"eV": 1.62, "percent_on_the_guest": 15}, "lowest_empty_orbital": {"eV": 2.43, "percent_on_the_guest": 14}}, "-1": {"nearest_atoms_Å": {"As": [2.74, 2.74, 2.74, 2.97]}, "guest_off_its_site_Å": 0.87, "largest_move_of_a_host_atom_Å": 0.47, "the_cell's_moment_μB": 0, "highest_filled_orbital": {"eV": 1.28, "percent_on_the_guest": 15}, "lowest_empty_orbital": {"eV": 2.82, "percent_on_the_guest": 2}}}}}, "structure": {"host": {"relaxed_in": "r²SCAN", "relaxed_by": "our DFT code", "cell": {"a": 5.679}, "sites": [["Al", "4a", 0, 0, 0], ["As", "4c", 0.25, 0.25, 0.25]], "starting_structure": "a measured one from the Crystallography Open Database"}, "defect_in_r²SCAN": {"supercell_vectors_Å": [[-8.518, 0.0, 8.518], [0.0, 8.518, 8.518], [-8.518, 8.518, 0.0]], "the_16_nearest_atoms_from_the_guest_by_charge_Å": {"+1": [["As", -1.49, -1.63, 1.51], ["As", 1.5, -1.63, -1.49], ["As", -1.59, 1.46, -1.59], ["As", 1.59, 1.45, 1.6], ["Al", -2.89, 2.78, 0.02], ["Al", 0.03, 2.78, -2.89], ["Al", 2.89, 2.78, -0.01], ["Al", -0.01, 2.78, 2.9], ["Al", -2.85, -0.1, 2.87], ["Al", 2.86, -0.1, -2.86], ["Al", -2.88, -0.16, -2.89], ["Al", 2.9, -0.16, 2.9], ["Al", -2.85, -2.97, -0.03], ["Al", -0.03, -2.97, -2.85], ["Al", 2.86, -2.97, 0.05], ["Al", 0.05, -2.97, 2.87]], "0, not settled": [["As", -1.59, -1.56, 1.57], ["As", 1.57, -1.57, -1.59], ["As", 1.57, 1.59, 1.57], ["As", -1.58, 1.57, -1.58], ["Al", 2.86, -0.02, 2.86], ["Al", -0.01, -2.87, 2.86], ["Al", 2.86, -2.87, -0.01], ["Al", -0.02, 2.86, 2.86], ["Al", 2.86, 2.87, -0.01], ["Al", -2.88, 2.86, 0.0], ["Al", 0.0, 2.86, -2.88], ["Al", -2.87, -0.02, -2.87], ["Al", -2.88, -2.87, 0.0], ["Al", -0.01, -2.87, -2.88], ["Al", -2.88, -0.01, 2.87], ["Al", 2.87, -0.01, -2.89]]}}}, "notes": {"on all the methods": ["Charges from +1 to −1 were calculated, in a supercell of 54 atoms whose images lie 12.0 Å apart. There, at one mean-value k-point, away from Γ, VASP relaxed 34 defect structures with PBEsol, and then, with r²SCAN, the best at each charge that the defect held. A relaxation stops, often at its first step in the second functional, once it is predicted to gain under 4 meV more in the first or 8 meV in the second (16 after its first step), and that gain is counted. One that runs out of steps may have up to 50 meV left. The size correction (after Kumagai and Oba) uses a static permittivity of 10.3. Of the structures in PBEsol, 20 began from random distortions, at charges of +1, 0 and −1. Where PBEsol left other forms near the best there, the lowest few were relaxed in r²SCAN too. Last, three in PBEsol began from the best structure of a nearby charge. That stage found no clearly lower state that is counted.", "Spin–orbit coupling is left out, and could move a level in the 6p shell of Pb by half an eV or more, though hardly one in its 6s shell.", "Only the nearest neighbours are listed, so longer bonds may be left out.", "Every value leaves out spin–orbit coupling, which in r²SCAN narrows the host's gap by 0.09 eV (5%).", "The host was relaxed with its symmetry kept. On a coarser k-mesh that both codes took, VASP's gap with the supercell's PAW files differs from our DFT code's in HSE06 by +0.011 eV (+0.5%), and in DD-RSH-CAM by +0.055 eV (+2.5%). The conduction-band bottom is set by our DFT code's gap, so depths below it from VASP's cells would change by as much against VASP's own.", "DD-RSH-CAM's share of exact exchange comes from the electronic permittivity in r²SCAN, and wasn't made self-consistent. Fitted to the screening in the random-phase approximation on r²SCAN's bands, its inverse range is 1.19 Å⁻¹.", "The search can still miss a lower structure. In 91 settled defects of a random sample, twelve further random starting structures at each charge that they held lowered the least energy at some Fermi level by over 0.1 eV in 11, in r²SCAN's first supercell. The median of those falls was 0.4 eV (17% of the gap), and the largest 1.9 eV. Counting unstable charges too, 27 of 424 states fell by over 0.1 eV. This record's values include no such further random structures.", "To scale any error here, 0.1 eV is 4.8% of this crystal's gap in HSE06. The tests and other runs of ours that the methods' notes cite mostly used earlier builds of the programs."], "on r²SCAN": ["Aligned by the mean electrostatic potential, HSE06's valence-band top lies 0.24 eV below r²SCAN's, and its conduction-band bottom 0.05 eV above r²SCAN's, whose gap is 1.81 eV with the supercell's settings. Unless it is said below, a deep level stays put while those edges move, so its depth changes by that edge's shift.", "With r²SCAN, VASP also relaxed the states that are stable or nearly so in a larger supercell, of 128 atoms whose images lie 16.1 Å apart, and corrected them likewise. That changed their energies by −0.02 eV at +1, −0.09 eV at 0, −0.09 eV at 0 with the electron trapped and −0.17 eV at −1. The results include those changes, while the structures and the relaxation that follows a capture are the first cell's. Any other charge takes the change of the nearest one that was repeated without a trapped carrier. Counting from the valence-band top, the first cell alone gave (+1/0) at 1.36 eV. Not all of that is settled.", "It isn't known whether the defect can turn negative.", "At a charge of +1, it has 4 As at 2.68 Å, where Al had 4 As at 2.46 Å. At a charge of 0 the defect has the localised electron. 26% of its orbital is on one Pb, with 57% in all on four As nearby. The Pb's 4 bonds to As, of 2.68 Å, lengthen by 0.05 Å.", "At a charge of −1 it or the atoms near it can rearrange, but the best such structure that was found misses being stable by 0.16 eV where it comes nearest: it has 4 As at 2.73 to 3.02 Å, where Al had 4 As at 2.46 Å, and lies 0.9 Å off the site.", "The following capture's numbers are only for information, and aren't settled, since the energy of one of its two charges isn't. At a charge of 0 the defect can capture a hole from the valence-band top, which frees 1.29 eV. The atoms then move, by 2.1 amu^½ Å in mass-weighted distance, and give 0.22 eV to phonons, so the emission peaks at 1.07 eV. Of that relaxation, 0.04 eV is the correction for the cell's size, mostly for the ions' polarisation beyond it. The motion and its forces are only those within the cell. By the forces that set off that motion, the phonons' mean energy is 36 meV, and so the Huang–Rhys factor is 6.1. That makes the band 0.21 eV wide at half its height in the cold, and 0.27 eV at 300 K. The two states' parabolas cross 1.3 eV up, which is the classical barrier to capture without light. Any error in HSE06's gap passes into these energies.", "At a charge of 0 the electron is loosely trapped. In our tests such ones came out up to 1.1 eV deeper than in HSE06, so that charge's energy and levels aren't settled.", "These numbers aren't settled, and are only for information. With the Fermi level at the valence-band top, the formation energy came out at 1.09 eV at a charge of 0. A localised carrier's energy is from an orbital of the distorted cell without it, and moves with its band edge from r²SCAN to HSE06. Counted from the valence-band top, the runs put the level (+1/0) at 1.29 eV.", "With the Fermi level less than 0.20 eV above the valence-band top its energy is below zero, so it would form until it had pushed the Fermi level back.", "The chemical potentials rest on energies at 0 K in r²SCAN, by our DFT code, of the elements, the host and any competing phases, each relaxed within its symmetry and searched for lower magnetic states in small cells. Those phases were picked from lists of known and predicted crystals by earlier calculations and learned potentials' estimates, so one may have been missed. Unmeasured cells that seem to be only the host with a little of the guest weren't counted.", "The potentials depend on a compound of which our lists have no measured structure. If it isn't really so stable, the defect would usually cost less."], "on HSE06": ["Our DFT code then relaxed the perfect cell and four of the defect's structures in HSE06, on the same lattice. The perfect cell's atoms hardly moved. The valence-band top is the perfect cell's highest level, moved by HSE06's step from its k-point to the true top, and the gap of 2.1 eV is HSE06's by our DFT code.", "At each structure's end our DFT code searched for a lower electronic state, with the net spin free. The atoms were held in that search, so it can miss a state that is lower only once they have moved. For the states that count it found none more than 0.03 eV lower.", "With r²SCAN, VASP also relaxed the states that are stable or nearly so in a larger supercell, of 128 atoms whose images lie 16.1 Å apart, and corrected them likewise. That changed their energies by −0.02 eV at +1, −0.09 eV at 0 and −0.17 eV at −1. HSE06 wasn't run in that cell, and its energies at those charges are given the same changes. Any other charge takes the change of the nearest one that was repeated without a trapped carrier. Where its own electron is spread and not trapped, that state takes the change of the one without it.", "As the Fermi level rises through the gap, the defect's charge goes from +1 to 0, then −1. (+1/0) lies 1.60 eV above the valence-band top and 0.49 eV below the conduction-band bottom. (0/−1) lies 1.95 eV above the valence-band top and 0.14 eV below the conduction-band bottom.", "Counting from the valence-band top, the study from r²SCAN's energies, in the same gap, has (+1/0) at 1.29 eV. That study's energy at a charge of 0 isn't plain r²SCAN's, whose self-interaction tends to spread a carrier. The trapped electron's energy is taken from its orbital, as calculated in the same structure without that carrier. Not all of that study's levels are settled.", "At a charge of +1, it has 4 As at 2.65 Å, where Al had 4 As at 2.46 Å. At a charge of 0, with one unpaired electron and 67% of the atoms' spin on four As and one Pb, it has 4 As at 2.73 Å, where Al had 4 As at 2.46 Å. At a charge of −1, it has 4 As at 2.74 to 2.96 Å, where Al had 4 As at 2.46 Å, and lies 0.8 Å off the site.", "The defect's own relaxation in HSE06 gained 0.01 eV at +1, 0.00 eV at 0 and 0.01 eV at −1. With self-interaction taken out, the study in r²SCAN traps an electron 0.80 eV from the conduction-band bottom, at a charge of 0. Methods can differ by half an eV or more on such a carrier, even on one structure.", "At a charge of 0 the defect can capture a hole from the valence-band top, which frees 1.60 eV. Of that relaxation, 0.04 eV is the correction for the cell's size, mostly for the ions' polarisation beyond it. The motion and its forces are only those within the cell. By the forces that set off that motion, the phonons' mean energy is 35 meV, and so the Huang–Rhys factor is 7.1. That makes the band 0.22 eV wide at half its height in the cold, and 0.29 eV at 300 K. The two states' parabolas cross 1.8 eV up, which is the classical barrier to capture without light. Any error in HSE06's gap passes into these energies. Stiff modes rule the phonons' mean energy, so the Huang–Rhys factor is a lower bound. This hybrid's light, as it's calculated here, wasn't checked against measurement.", "No starting structure put a second electron into the first one's distortion, so a state with two may lie lower than any here, which would deepen its level or add one."], "on DD-RSH-CAM": ["Our DFT code then relaxed the perfect cell and four of the defect's structures in DD-RSH-CAM, on the same lattice. The perfect cell's atoms hardly moved. The valence-band top is the perfect cell's highest level, moved by DD-RSH-CAM's step from its k-point to the true top, and the gap of 2.2 eV is DD-RSH-CAM's by our DFT code. DD-RSH-CAM's share of exact exchange falls from 100% at short range to 12% at long range, which is the inverse of the crystal's electronic permittivity, and is half way between at 0.4 Å.", "At each structure's end our DFT code searched for a lower electronic state, with the net spin free. The atoms were held in that search, so it can miss a state that is lower only once they have moved. For the states that count it found none more than 0.03 eV lower.", "With r²SCAN, VASP also relaxed the states that are stable or nearly so in a larger supercell, of 128 atoms whose images lie 16.1 Å apart, and corrected them likewise. That changed their energies by −0.02 eV at +1, −0.09 eV at 0 and −0.17 eV at −1. DD-RSH-CAM wasn't run in that cell, and its energies at those charges are given the same changes. Any other charge takes the change of the nearest one that was repeated without a trapped carrier. Where its own electron is spread and not trapped, that state takes the change of the one without it.", "As the Fermi level rises through the gap, the defect's charge goes from +1 to 0, then −1. (+1/0) lies 1.72 eV above the valence-band top and 0.51 eV below the conduction-band bottom. (0/−1) lies 2.03 eV above the valence-band top and 0.20 eV below the conduction-band bottom.", "Counting from the valence-band top, the study from r²SCAN's energies, in HSE06's gap of 2.1 eV, has (+1/0) at 1.29 eV. That puts (+1/0) 0.80 eV below HSE06's conduction-band bottom. That study's energy at a charge of 0 isn't plain r²SCAN's, whose self-interaction tends to spread a carrier. The trapped electron's energy is taken from its orbital, as calculated in the same structure without that carrier. Not all of that study's levels are settled.", "At a charge of +1, it has 4 As at 2.65 Å, where Al had 4 As at 2.46 Å. At a charge of 0, with one unpaired electron and 66% of the atoms' spin on four As and one Pb, it has 4 As at 2.71 Å, where Al had 4 As at 2.46 Å. At a charge of −1, it has 4 As at 2.74 to 2.97 Å, where Al had 4 As at 2.46 Å, and lies 0.9 Å off the site.", "The defect's own relaxation in DD-RSH-CAM gained 0.01 eV at +1, 0.00 eV at 0 and 0.01 eV at −1. With self-interaction taken out, the study in r²SCAN traps an electron 0.80 eV from the conduction-band bottom, at a charge of 0. Methods can differ by half an eV or more on such a carrier, even on one structure.", "At a charge of 0 the defect can capture a hole from the valence-band top, which frees 1.72 eV. The atoms then move, by 2.1 amu^½ Å in mass-weighted distance, and give 0.21 eV to phonons, so the emission peaks at 1.52 eV. Of that relaxation, 0.04 eV is the correction for the cell's size, mostly for the ions' polarisation beyond it. The motion and its forces are only those within the cell. By the forces that set off that motion, the phonons' mean energy is 35 meV, and so the Huang–Rhys factor is 5.9. That makes the band 0.20 eV wide at half its height in the cold, and 0.26 eV at 300 K. The two states' parabolas cross 2.8 eV up, which is the classical barrier to capture without light. Any error in DD-RSH-CAM's gap passes into these energies. Stiff modes rule the phonons' mean energy, so the Huang–Rhys factor is a lower bound. This hybrid's light, as it's calculated here, wasn't checked against measurement.", "No starting structure put a second electron into the first one's distortion, so a state with two may lie lower than any here, which would deepen its level or add one."]}, "run_times": ["HSE06 single point, with a search for lower states, in our DFT code, 2 runs (54 atoms): 133 to 137 s each on 8 vCPUs (AMD EPYC, Intel Xeon).", "HSE06 relaxation, with a search for lower states, in our DFT code, 6 runs (54 atoms): 56 to 1,181 s each on 8 vCPUs (AMD EPYC, Intel Xeon).", "HSE06 band edges of the host in our DFT code (2 atoms): 4 s on 16 vCPUs (AMD EPYC).", "DD-RSH-CAM single point, with a search for lower states, in our DFT code, 2 runs (54 atoms): 69 to 137 s each on 8 vCPUs (AMD EPYC).", "DD-RSH-CAM relaxation, with a search for lower states, in our DFT code, 6 runs (54 atoms): 70 to 939 s each on 8 vCPUs (AMD EPYC, Intel Xeon).", "DD-RSH-CAM band edges of the host in our DFT code (2 atoms): 8 s on 16 vCPUs (AMD EPYC).", "HSE06 single point of a reference in our DFT code, 2 runs (1 atoms): 11 to 15 s each on 8 vCPUs (AMD EPYC).", "r²SCAN single point, with a search for lower states, in our DFT code, 3 runs (54 atoms): 31 to 126 s each on 8 vCPUs (AMD EPYC, Intel Xeon).", "r²SCAN single point of a reference in our DFT code, 2 runs (1 atoms): 2 to 4 s each on 8 vCPUs (AMD EPYC, Intel Xeon)."]}